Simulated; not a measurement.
{"formula": "Ca2ThSi8O20", "space_group": "I422", "property": "point defect", "of": {"defect": "Er on Ca's site"}, "method": {"name": "HSE06 supercell at one k-point, with the atoms held where r²SCAN left them after a search in PBEsol, and corrected for its size, with the 4f electrons of Er held in the core, as many as Er³⁺ has", "program": "VASP 6.6.1, with our DFT code for the band gap and the permittivities, and pydefect 0.10.1 for the correction", "known_error": "This sort of defect wasn't checked systematically, but donors' levels deeper than 0.1 eV were 0.3 eV from measured ones on average, and anion vacancies' 0.5 eV; any level at which the 4f shell of Er gains or loses an electron is missing, and so is any charge that needs one."}, "notes": ["Charges from +1 to −1 were calculated, in a supercell of 124 atoms whose images lie 10.6 Å apart. There, at one mean-value k-point, away from Γ, VASP relaxed eleven defect structures with PBEsol, and then, with r²SCAN, the best at each charge that the defect held. A relaxation stops, often at its first step in the second functional, once it is predicted to gain under 4 meV more in the first or 8 meV in the second, and that gain is counted. One that runs out of steps may have up to 50 meV left. The size correction (after Kumagai and Oba) uses a static permittivity of 6.1 to 7.1 by axis.", "VASP then ran HSE06 on three of the defect's structures and on the perfect cell, with the atoms held. Those are the states that were stable in r²SCAN or might become so, and the hybrid hasn't tested any other charge. The valence-band top is the perfect cell's highest level, moved by r²SCAN's step from its k-point to the true top, and the gap of 6.8 eV is HSE06's by our DFT code. These values leave out spin–orbit coupling, which hardly changes the ground state's gap.", "This Er has its usual valence at a charge of +1, so at −1 the last electrons may be trapped on the host's atoms beside it. Only the nearest neighbours are listed, so longer bonds may be left out.", "The remaining notes are on the crystal's structure and ground state.", "The gap in r²SCAN is typically 20 to 30% too narrow, by our tests."], "caution": "Some of these results are doubtful; see the notes after them.", "values": {"host_band_gap_eV": 6.79, "stable_charges": null, "transition_levels": [{"charges": "+1/-1", "above_valence_band_eV": null, "below_conduction_band_eV": null}]}, "structure": {"cell": {"a": 7.478, "c": 15.041}, "sites": [["Ca", "4c", 0, 0.5, 0], ["Th", "2a", 0, 0, 0], ["Si", "16k", 0.1674, 0.2479, 0.6474], ["O", "8j", 0.2037, 0.7037, 0.25], ["O", "16k", 0.0485, 0.2463, 0.3733], ["O", "16k", 0.106, 0.2569, 0.9193]], "relaxed_in": "r²SCAN", "starting_structure": "a measured one from the Crystallography Open Database"}, "ground_state": {"method": "r²SCAN", "program": "our DFT code", "energy_above_hull_meV_per_atom": 0, "magnetic_order": "none"}, "notes_on_the_results": {"notes": ["As the Fermi level rises through the gap, the defect's charge seems to go from +1 to −1. (+1/−1) isn't settled: at a charge of 0, the study in r²SCAN, with self-interaction taken out, traps its electron, and the hybrid binds it less than that study does, and by under 0.6 eV if at all, on a structure from that study. Whatever that state's energy, the charges +1 and −1 cross 6.38 eV above the valence-band top and 0.41 eV below the conduction-band bottom, so the donor level is at least that deep. The charge of −1 may not be stable at all, since the state at a charge of 0 may lie lower.", "Counting from the valence-band top, the study from r²SCAN's energies, in the same gap, has (+1/0) at 5.95 eV; (0/−1) unsettled at 6.63 eV. That study's energy at a charge of 0 isn't plain r²SCAN's, whose self-interaction tends to spread a carrier. The trapped electron's energy is taken from its orbital, as calculated in the same structure without that carrier.", "At a charge of +1, it has 8 O at 2.22 to 2.60 Å, where Ca had 8 O at 2.33 to 2.71 Å. At a charge of −1, it has 6 O at 2.14 to 2.85 Å, where Ca had 8 O at 2.33 to 2.71 Å (of which 2 O are now 3.02 to 4.07 Å away), and lies 0.3 Å off the site, and one O atom has moved 1.7 Å away from the defect's site.", "With self-interaction taken out, the study in r²SCAN traps an electron 0.84 eV from the conduction-band bottom, at a charge of 0. Methods can differ by half an eV or more on such a carrier, even on one structure.", "The 4f electrons of Er are held in the core, so any band edge, level or trapping that they would bring is left out. At a charge of −1 the extra electrons spread widely from each of the search's usual starting structures that settled in PBEsol, whose conduction band lies too low. So four distorted starting structures were relaxed again at a k-point where that band lies 0.77 eV higher. The lowest structure that kept those electrons localised was relaxed in r²SCAN at the usual k-point, and kept them there too.", "These further numbers aren't settled. A state at a charge of 0 isn't counted, since a carrier is bound less than in r²SCAN with its self-interaction taken out. If it is counted, then by HSE06's own states, at +1, 0 and −1, the metastable (+1/0) lies 0.18 eV below the conduction-band bottom.", "HSE06 often makes so wide a gap too narrow, by a few tenths of an eV or, in the widest, by over 2 eV, so levels may lie further from one edge or both than is given, and one just inside the true gap may be missed."]}, "run_times": {"this_property": ["Our DFT code, r²SCAN single point (31 atoms, 3×3×3 k-mesh): 19 s on 4 vCPUs (AMD EPYC).", "Our DFT code, HSE06 single point (31 atoms, 16 k-points): 49 s on 16 vCPUs (AMD EPYC).", "Our DFT code, r²SCAN single point with band energies (31 atoms, 75 k-points, bands at 4 k-points): 32 s on 4 vCPUs (AMD EPYC).", "Our DFT code, r²SCAN DFPT Γ-point phonons, permittivity and Born charges with their ground state (31 atoms, 3×3×3 k-mesh, further k-points of its own for the field's response): 73 s on 16 vCPUs (AMD EPYC).", "pydefect, finite-size charge corrections, 17 runs: 2 to 9 s each on 4 vCPUs, summing to 58 s.", "Its runs, timed or not, include those on the perfect crystal, and the semilocal search for the defect's structures."]}}